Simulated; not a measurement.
{"formula": "NaAgMoBr6", "space_group": "P-31c", "property": "Bader charges", "method": {"name": "r²SCAN+U+rVV10 (U = 2.7 eV on Mo), with Bader's analysis of the density", "program": "our DFT code", "known_error": "In our tests on over 100 crystals, our DFT code's and VASP's mean charges of an element differed by 0.01 e in the median, and by about 0.3 e at most, in perchlorates, where our DFT code's match a calculation with all the electrons."}, "notes": ["A Bader charge is not an oxidation state: in a salt it's usually smaller, and in an alloy it also counts how the atoms share the space.", "Our own script averages the atoms' charges, and gives any maximum of the density on a bond between two like atoms of a non-metal or metalloid to those atoms.", "The remaining notes are on the crystal's structure and ground state.", "r²SCAN+U+rVV10 can choose the wrong magnetic order, or give one to a crystal that really has none."], "caution": "The crystal's structure or ground state is in some doubt; see the notes after the results.", "structure": {"cell": {"a": 6.925, "c": 12.021}, "sites": [["Na", "2c", "1/3", "2/3", 0.25], ["Ag", "2b", 0, 0, 0], ["Mo", "2d", "2/3", "1/3", 0.25], ["Br", "12i", 0.033, 0.3641, 0.6257]], "relaxed_in": "r²SCAN+U+rVV10 (U = 2.7 eV on Mo)", "starting_structure": "a calculated one from the Alexandria database"}, "values": {"mean_charges_e": {"Na": 0.86, "Ag": 0.58, "Mo": 1.71, "Br": -0.53}, "mean_basin_volumes_Å3": {"Na": 9.0, "Ag": 20.2, "Mo": 14.0, "Br": 34.4}}, "ground_state": {"method": "r²SCAN+U+rVV10", "program": "our DFT code", "energy_above_hull_meV_per_atom": 79, "magnetic_order": "ferromagnetic"}, "notes_on_the_results": {"notes": ["The remaining notes are on the crystal's structure and ground state.", "The gap in r²SCAN+U+rVV10 may be too narrow, but a U on Mo or W can also open a gap in a crystal that is really a metal."]}, "run_times": {"this_property": ["Our DFT code, r²SCAN+U+rVV10 single point with Bader charges (18 atoms, 108 k-points, spin-polarised): 43 s on 16 vCPUs (Intel Xeon)."]}}